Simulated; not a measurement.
{"formula": "Cu2Ga2SeS3", "space_group": "C2", "property": "point defect", "of": {"defect": "Se vacancy"}, "method": {"name": "DD-RSH-CAM supercell at one k-point, with the atoms held where r²SCAN left them after a search in PBEsol, and corrected for its size", "program": "VASP 6.6.1, with our DFT code for the band gap and the permittivities, and pydefect 0.10.1 for the correction", "known_error": "Seven anion vacancies' levels were 0.2 eV from measured ones on average."}, "notes": ["Charges from +2 to −2 were calculated, in a supercell of 48 atoms whose images lie 10.0 Å apart. There, at one mean-value k-point, away from Γ, VASP relaxed 13 defect structures with PBEsol, and then, with r²SCAN, the best at each charge that the defect held. A relaxation stops, often at its first step in the second functional, once it is predicted to gain under 4 meV more in the first or 8 meV in the second, and that gain is counted. One that runs out of steps may have up to 50 meV left. The size correction (after Kumagai and Oba) uses a static permittivity of 9.9 to 10.7 by axis.", "Only the nearest neighbours are listed, so longer bonds may be left out.", "The remaining notes are on the crystal's structure and ground state.", "r²SCAN puts Cu's and Ag's filled d levels too high, so such a compound's gap is typically 0.6 to 1.1 eV too narrow, and can close."], "caution": "Some of these results are doubtful; see the notes after them.", "values": {"host_band_gap_eV": 2.52, "stable_charges": [2, 0, -1, -2], "transition_levels": [{"charges": "+2/0", "above_valence_band_eV": 0.47, "below_conduction_band_eV": 2.05}, {"charges": "0/-1", "above_valence_band_eV": 2.03, "below_conduction_band_eV": 0.49}, {"charges": "-1/-2", "above_valence_band_eV": 2.05, "below_conduction_band_eV": 0.47}]}, "structure": {"cell": {"a": 11.926, "b": 5.38, "c": 5.397, "beta": 116.67}, "sites": [["Cu", "4c", 0.1324, 0, 0.8679], ["Ga", "4c", 0.1267, 0.4804, 0.3825], ["Se", "2a", 0, 0.7444, 0], ["S", "2b", 0, 0.2353, 0.5], ["S", "4c", 0.2498, 0.2355, 0.2522]], "relaxed_in": "r²SCAN", "starting_structure": "a calculated one from the Open Quantum Materials Database"}, "ground_state": {"method": "r²SCAN", "program": "our DFT code", "energy_above_hull_meV_per_atom": 5, "magnetic_order": "none"}, "notes_on_the_results": {"notes": ["VASP then ran DD-RSH-CAM on five of the defect's structures and on the perfect cell, with the atoms held. Those are the states that were stable in r²SCAN or might become so, and the hybrid hasn't tested any other charge. The valence-band top is the perfect cell's highest level, moved by r²SCAN's step from its k-point to the true top, and the gap of 2.5 eV is DD-RSH-CAM's by our DFT code. DD-RSH-CAM's share of exact exchange falls from 100% at short range to 13% at long range, which is the inverse of the crystal's electronic permittivity, and is half way between at 0.4 Å. In our tests DD-RSH-CAM gives Cu₂O its measured gap, but makes those of CuCl, CuBr and CuI 0.5 to 0.8 eV too wide.", "As the Fermi level rises through the gap, the defect's charge goes from +2 to 0, then −1, then −2. (+2/0) lies 0.47 eV above the valence-band top and 2.05 eV below the conduction-band bottom. It takes more than one electron at once (negative U), and there the charge +1 lies 1.35 eV higher. (0/−1) lies 2.03 eV above the valence-band top and 0.49 eV below the conduction-band bottom. (−1/−2) lies 2.05 eV above the valence-band top and 0.47 eV below the conduction-band bottom.", "Counting from the valence-band top, the study from r²SCAN's energies, in HSE06's gap of 1.9 eV, has (+2/0) at 0.21 eV; (0/−1) at 1.52 eV; (−1/−2) at 1.70 eV. That puts (+2/0) 1.72 eV, (0/−1) 0.41 eV and (−1/−2) 0.23 eV below HSE06's conduction-band bottom.", "At a charge of +2, its 2 nearest Ga (at first 2.40 Å away) move about 0.7 Å outwards, and its 2 nearest Cu (at first 2.43 Å away) move about 0.45 Å outwards. At a charge of 0, its 2 nearest Ga (at first 2.40 Å away) move about 0.45 Å inwards, and its 2 nearest Cu (at first 2.43 Å away) move about 0.35 Å outwards. At a charge of −1, with one unpaired electron and 43% of the atoms' spin on two Ga, one Cu atom nearby moves 1.0 Å towards the site, and then has 3 S at 2.52 to 2.71 Å, 1 Cu at 2.57 Å and 2 Ga at 2.62 to 2.74 Å, while one other Cu atom moves 0.9 Å towards the site. At a charge of −2, one Cu atom nearby moves 1.0 Å towards the site, and then has 2 Ga at 2.49 to 2.78 Å, 3 S at 2.53 to 2.67 Å and 1 Cu at 2.66 Å, while one other Cu atom moves 0.8 Å towards the site.", "The charge −1 is stable by only 0.01 eV, which is within this method's error, so it may not be stable at all."]}, "run_times": {"this_property": ["Our DFT code, r²SCAN DFPT permittivity and Born charges with their ground state (8 atoms, 128 k-points, 432-point k-mesh for the density and further k-points of its own for the field's response): 3.0 min on 16 vCPUs (Intel Xeon).", "Our DFT code, RPA@r²SCAN dielectric matrix at one q-point with its ground state (8 atoms, 4 k-points, 645 empty bands, 150 eV screening cutoff): 11 s on 16 vCPUs (AMD EPYC).", "Our DFT code, DD-RSH-CAM single point (8 atoms, 5×5×5 k-mesh): 1.8 min on 16 vCPUs (AMD EPYC).", "Our DFT code, r²SCAN single point (8 atoms, 60 k-points): 6 s on 4 vCPUs (AMD EPYC).", "Our DFT code, HSE06 single point (8 atoms, 5×5×5 k-mesh): 72 s on 16 vCPUs (AMD EPYC).", "Our DFT code, r²SCAN single point with band energies (8 atoms, 128 k-points, bands at 4 k-points): 9 s on 4 vCPUs (AMD EPYC).", "Our DFT code, r²SCAN DFPT Γ-point phonons, permittivity and Born charges with their ground state (8 atoms, 128 k-points, 432-point k-mesh for the density and further k-points of its own for the field's response): 2.0 min on 16 vCPUs (AMD EPYC).", "pydefect, finite-size charge corrections, 20 runs: 2 to 3 s each on 4 vCPUs, summing to 51 s.", "Its runs, timed or not, include those on the perfect crystal, and the semilocal search for the defect's structures."]}}